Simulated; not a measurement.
{"formula": "La6Mg2Ag", "space_group": "C2/m", "property": "electric field gradients and quadrupole couplings", "method": {"name": "r²SCAN", "program": "dft", "known_error": "These runs use the DFT code's usual PAW data, as the ground state did."}, "notes": ["The gradients are for atoms at rest. Vzz is the tensor's principal value of largest size. A coupling is the size of eQVzz/h, for the isotope's tabulated quadrupole moment Q (Stone, IAEA, INDC(NDS)-0833, 2021). A site's number counts its element's sites in the structure's order.", "The gradients are those of the magnetic state, whose order, uneven filling of the orbitals or slight distortion can give a site a gradient or an asymmetry that the structure's symmetry forbids. Where it makes a site's atoms differ, the largest is given. An NQR line leaves out the hyperfine field of that order, which would split it."], "caution": "Some of these results are doubtful; see the notes after them.", "values": {"sites": {"La1": {"Vzz_1e21_V_per_m2": -6.11, "asymmetry": 0.87, "Vzz_axis": "at 33° to its shortest bond (to Mg)", "isotope": "139La", "quadrupole_coupling_size_MHz": 30.4, "highest_NQR_line_MHz": 6.0}, "La2": {"Vzz_1e21_V_per_m2": 4.28, "asymmetry": 0.13, "Vzz_axis": "along b (towards a neighbouring La)", "isotope": "139La", "quadrupole_coupling_size_MHz": 21.3, "highest_NQR_line_MHz": 4.56}, "La3": {"Vzz_1e21_V_per_m2": -8.49, "asymmetry": 0.11, "Vzz_axis": "at 34° to its shortest bond (to Ag)", "isotope": "139La", "quadrupole_coupling_size_MHz": 42.3, "highest_NQR_line_MHz": 9.05}, "Mg": {"Vzz_1e21_V_per_m2": 0.81, "asymmetry": 0.12, "isotope": "25Mg", "quadrupole_coupling_size_MHz": 3.88, "highest_NQR_line_MHz": 1.16}, "Ag": {"Vzz_1e21_V_per_m2": 2.73, "asymmetry": 0.37}}}, "structure": {"cell": {"a": 17.121, "b": 3.735, "c": 11.707, "beta": 128.42}, "sites": [["La", "4i", 0.0475, 0, 0.6894], ["La", "4i", 0.2984, 0, 0.399], ["La", "4i", 0.3239, 0, 0.9649], ["Mg", "4i", 0.4188, 0, 0.7749], ["Ag", "2a", 0, 0, 0]], "relaxed_in": "r²SCAN", "starting_structure": "a calculated one from the Alexandria database"}, "ground_state": {"method": "r²SCAN", "program": "dft", "energy_above_hull_meV_per_atom": 74, "magnetic_order": "antiferromagnetic", "kind_of_order_is_decided_in_this_method": false}, "notes_on_the_results": {"notes": ["At Mg and Ag, a coarser mesh of k-points may change the gradient by up to a quarter, or by 0.04 × 10²¹ V/m² where it is small.", "Where the asymmetry is near 1, Vzz's sign and axis say little.", "The remaining notes are on the crystal's structure and ground state.", "The magnetic order is undecided, since the lowest states are too close to rank with confidence. DFT often gives a metal weak moments that the real one lacks, so this one's may not be real."]}, "run_times": {"this_property": ["r²SCAN single point with electric field gradients (9 atoms, 1,344 k-points, spin-polarised): 11 min on 16 vCPUs (Intel Xeon).", "r²SCAN single point with electric field gradients on a coarser k-mesh as a check (9 atoms, 756 k-points, spin-polarised): 5.5 min on 16 vCPUs (Intel Xeon).", "Together these used 4.4 vCPU-hours."]}}